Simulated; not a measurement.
{"formula": "NbPd2Au6", "space_group": "C2/m", "property": "orbital make-up of the electronic states", "method": {"name": "r²SCAN, with Löwdin's projections of the states", "program": "our DFT code", "known_error": "In our tests on 61 crystals, our DFT code and VASP agreed within 0.05 eV on a centre and 1 point on a share nine times in ten, but another choice of orbitals often changes a share by 10 to 60% of itself, and typically moves a centre by 0.1 eV, or by 0.3 for an early metal's d and 0.7 for a metal's p."}, "notes": ["Our DFT code projects the states on free atoms' orbitals, made orthogonal by Löwdin's method, and our own script averages over energy, so counts and shares are approximate.", "A shell's centre is the mean energy of the middle 80% of its filled states, over all its element's atoms, and its marks are the means around their 10% and 90% points. Its count includes its share of the bonds, so a formally empty shell has one too.", "Energies are from the Fermi level, and states are counted down to −12 eV, or −17 for Nb 4d. A shell may have gaps between its marks, so its centre is a mean and needn't be a level. Weight in a distant band can pull a mark far out, and the centre too.", "Densities of states are of both spins, and are converged to about 5%, except beside narrow peaks and in dips. Those at the Fermi level are averaged over about 0.1 eV, so beside a steep edge they take in its tail.", "The rest of the states lies in shells that aren't named, such as most elements' outer s, or in no orbital, as between the atoms. Most metals' empty p shells aren't projected on, so their neighbours' counts and shares take in part of that weight.", "These states are calculated without spin–orbit coupling, which would split Au 5d."], "values": {"filled_shells": {"Nb 4d": {"electrons_per_atom": 4.2, "centre_eV": -3.09, "lower_mark_eV": -6.4, "upper_mark_eV": -0.2}, "Pd 4d": {"electrons_per_atom": 9.3, "centre_eV": -2.98, "lower_mark_eV": -5.5, "upper_mark_eV": -1.5}, "Au 5d": {"electrons_per_atom": 9.7, "centre_eV": -4.64, "lower_mark_eV": -6.5, "upper_mark_eV": -2.4}}, "states_at_the_fermi_level_per_eV_per_atom": 0.61, "mean_states_per_eV_per_atom_in_ranges_from_the_fermi_level": {"−1.5 to 0 eV": 0.46, "−0.3 to 0 eV": 0.49, "0 to 0.3 eV": 0.55, "0 to 1.5 eV": 0.56}, "shares_at_the_fermi_level_percent": {"Nb 4d": 40, "Au 5d": 16, "Pd 4d": 16, "the rest": 27}, "states_at_the_fermi_level_per_eV_per_atom_of_its_element": {"Nb 4d": 2.2, "Pd 4d": 0.45, "Au 5d": 0.15}}, "structure": {"cell": {"a": 12.53, "b": 3.948, "c": 6.496, "beta": 108.91}, "sites": [["Nb", "2a", 0, 0, 0], ["Pd", "4i", 0.4496, 0, 0.6768], ["Au", "4i", 0.1089, 0, 0.6725], ["Au", "4i", 0.2183, 0, 0.3355], ["Au", "4i", 0.3383, 0, 0.9935]], "relaxed_in": "r²SCAN", "starting_structure": "a calculated one from the Alexandria database"}, "ground_state": {"method": "r²SCAN", "program": "our DFT code", "energy_above_hull_meV_per_atom": 49, "magnetic_order": "none"}, "notes_on_the_results": {"notes": ["Within 1.5 eV of the Fermi level the density of states, per eV and atom and averaged over about 0.1 eV, is highest (0.81) at the lower end of that range. Within 1.5 eV of the Fermi level it is lowest (0.39) at −1.00 eV."]}, "run_times": {"this_property": ["Our DFT code, r²SCAN single point with density of states (9 atoms, 600 k-points, 3,564-point k-mesh for the density of states): 66 s on 16 vCPUs (AMD EPYC)."]}}